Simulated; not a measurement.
{"formula": "SbO2F", "space_group": "Pnna", "property": "Bader charges", "method": {"name": "r²SCAN, with Bader's analysis of the density", "program": "our DFT code", "known_error": "In our tests on over 100 crystals, our DFT code's and VASP's mean charges of an element differed by 0.01 e in the median, and by about 0.3 e at most, in perchlorates, where our DFT code's match a calculation with all the electrons."}, "notes": ["A Bader charge is not an oxidation state: in a salt it's usually smaller, and in an alloy it also counts how the atoms share the space.", "Our own script averages the atoms' charges, and gives any maximum of the density on a bond between two like atoms of a non-metal or metalloid to those atoms.", "The values leave out spin–orbit coupling.", "The remaining notes are on the crystal's structure and ground state.", "The gap in r²SCAN is typically 20 to 30% too narrow, by our tests."], "caution": "The crystal's structure or ground state is in some doubt; see the notes after the results.", "values": {"mean_charges_e": {"Sb": 3.06, "O": -1.16, "F": -0.74}, "mean_basin_volumes_Å3": {"Sb": 9.5, "O": 16.4, "F": 13.8}}, "structure": {"cell": {"a": 5.43, "b": 4.819, "c": 8.6}, "sites": [["Sb", "4c", 0.25, 0, 0.0664], ["O", "8e", 0.0473, 0.2205, 0.9224], ["F", "4d", 0.1326, 0.25, 0.25]], "relaxed_in": "r²SCAN", "starting_structure": "a calculated one from the Alexandria database"}, "ground_state": {"method": "r²SCAN", "program": "our DFT code", "energy_above_hull_meV_per_atom": 132, "magnetic_order": "none"}, "notes_on_the_results": {"notes": ["The remaining notes are on the crystal's structure and ground state.", "The crystal lies 132 meV per atom above another structure of this formula, one from our own calculations in space group P2_1/c, whose strongest bonds, judged by their lengths, form layers."]}, "run_times": {"this_property": ["Our DFT code, r²SCAN single point with Bader charges (16 atoms, 180 k-points): 19 s on 4 vCPUs (Intel Xeon)."]}}